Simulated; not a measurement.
{"formula": "Rb3SmP2S8", "space_group": "P2_1", "property": "orbital make-up of the electronic states", "method": {"name": "r²SCAN+rVV10, with Löwdin's projections of the states", "program": "our DFT code", "known_error": "In our tests on 61 crystals, our DFT code and VASP agreed within 0.05 eV on a centre and 1 point on a share nine times in ten, but another choice of orbitals often changes a share by 10 to 60% of itself, and typically moves a centre by 0.1 eV, or by 0.3 for an early metal's d and 0.7 for a metal's p."}, "notes": ["Our DFT code projects the states on free atoms' orbitals, made orthogonal by Löwdin's method, and our own script averages over energy, so counts and shares are approximate.", "A shell's centre is the mean energy of the middle 80% of its filled states, over all its element's atoms, and its marks are the means around their 10% and 90% points. Its count includes its share of the bonds, so a formally empty shell has one too.", "Energies are from the valence-band top, and states are counted down to −17 eV. A shell may have gaps between its marks, so its centre is a mean and needn't be a level. Weight in a distant band can pull a mark far out, and the centre too.", "The shares of the highest filled and the lowest empty state are means over any states that are degenerate with them. Those within 0.3 eV can differ, since a flatter band nearby can outweigh that state.", "The rest of the states lies in shells that aren't named, such as most elements' outer s, or in no orbital, as between the atoms. At the lowest empty state it is so large that the named shells are a poor description. Most metals' empty p shells aren't projected on, so their neighbours' counts and shares take in part of that weight.", "The d shell of Sm is wide enough to take in part of the neighbours' states, so its weight in the filled states can be too high.", "These states are calculated without spin–orbit coupling, which would split Rb 4p.", "The remaining notes are on the crystal's structure and ground state.", "Sm is calculated as trivalent, with its 4f electrons held in the core, so their moment and levels are left out. Its PAW file is pslibrary's, regenerated with an added f projector that was set by agreement with VASP.", "Sm's empty 4f level may really lie below the conduction band, and narrow the gap.", "The gap in r²SCAN+rVV10 is usually too narrow, unless a real 4f level lies inside it."], "structure": {"cell": {"a": 9.624, "b": 6.758, "c": 11.373, "beta": 89.37}, "sites": [["Rb", "2a", 0.0995, -0.001, 0.347], ["Rb", "2a", 0.1348, 0.4961, 0.0878], ["Rb", "2a", 0.3421, 0.5, 0.5657], ["Sm", "2a", 0.3888, 0.9792, 0.8493], ["P", "2a", 0.1302, 0.0018, 0.6857], ["P", "2a", 0.4067, 0.0192, 0.1607], ["S", "2a", 0.0564, 0.5072, 0.3917], ["S", "2a", 0.1497, 0.7523, 0.7891], ["S", "2a", 0.1585, 0.242, 0.7938], ["S", "2a", 0.2302, 0.9987, 0.0633], ["S", "2a", 0.3039, 0.9975, 0.5805], ["S", "2a", 0.3981, 0.2592, 0.2695], ["S", "2a", 0.433, 0.5748, 0.9557], ["S", "2a", 0.4307, 0.7703, 0.2591]], "relaxed_in": "r²SCAN+rVV10", "starting_structure": "a calculated one from the Materials Project"}, "values": {"filled_shells": {"Rb 4p": {"electrons_per_atom": 6.0, "centre_eV": -10.23, "lower_mark_eV": -10.4, "upper_mark_eV": -9.9}, "Sm 5d": {"electrons_per_atom": 1.8, "centre_eV": null, "lower_mark_eV": null, "upper_mark_eV": -1.0}, "P 3p": {"electrons_per_atom": 2.8, "centre_eV": null, "lower_mark_eV": null, "upper_mark_eV": -4.5}, "S 3p": {"electrons_per_atom": 4.7, "centre_eV": -2.23, "lower_mark_eV": -5.6, "upper_mark_eV": -0.6}}, "shares_within_0.3_eV_of_the_valence_band_top_percent": {"S 3p": 97, "the rest": 2}, "shares_within_0.3_eV_of_the_conduction_band_bottom_percent": {"S 3p": 35, "Sm 5d": 26, "P 3p": 4, "the rest": 36}, "shares_of_the_highest_filled_state_percent": {"S 3p": 98, "the rest": 1}, "shares_of_the_lowest_empty_state_percent": {"S 3p": 40, "Sm 5d": 16, "P 3p": 1, "the rest": 43}}, "ground_state": {"method": "r²SCAN+rVV10", "program": "our DFT code", "energy_above_hull_meV_per_atom": 0, "magnetic_order_without_4f_moments": "none"}, "notes_on_the_results": {"notes": ["Part of Sm 5d lies far down, among the s bands, which pull its lower mark down to −11.9 eV, and can pull its centre too, which comes out at −3.44 eV, so neither is given as a value.", "Part of P 3p lies far down, among the s bands, which pull its lower mark down to −12.9 eV, and can pull its centre too, which comes out at −7.73 eV, so neither is given as a value.", "The highest energy at which Rb 4p holds most of the states is −9.87 eV, and the next band begins 1.35 eV above that."]}, "run_times": {"this_property": ["Our DFT code, r²SCAN+rVV10 single point with density of states (28 atoms, 36 k-points, 240-point k-mesh for the density of states): 1.9 min on 16 vCPUs (AMD EPYC)."]}}